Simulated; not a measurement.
{"formula": "Pd3P2S8", "space_group": "P-3m1", "property": "point defect", "of": {"defect": "Pd vacancy"}, "method": {"name": "HSE06 supercell at one k-point, with the atoms held where r²SCAN+rVV10 left them after a search in PBEsol, and corrected for its size", "program": "VASP 6.6.1, with our DFT code for the band gap and the permittivities, and pydefect 0.10.1 for the correction", "known_error": "This sort of defect wasn't checked systematically, but donors' levels deeper than 0.1 eV were 0.3 eV from measured ones on average, and anion vacancies' 0.5 eV."}, "notes": ["Charges from +2 to −2 were calculated, in a supercell of 52 atoms whose images lie 10.0 Å apart. There, at one mean-value k-point, away from Γ, VASP relaxed 23 defect structures with PBEsol, and then, with r²SCAN+rVV10, the best at each charge that the defect held. A relaxation stops, often at its first step in the second functional, once it is predicted to gain under 4 meV more in the first or 8 meV in the second, and that gain is counted. One that runs out of steps may have up to 50 meV left. The size correction (after Kumagai and Oba) uses a static permittivity of 6.9 to 8.1 by axis.", "At a charge of 0 or above, the vacancy's holes can bond the anions around it in many ways. So further starting structures brought those anions together, or moved one towards the empty site. The most promising new structures, if any, were also relaxed in r²SCAN+rVV10, and count where it finds them clearly lower. A still lower one isn't ruled out.", "The remaining notes are on the crystal's structure and ground state.", "The gap in r²SCAN+rVV10 is typically 20 to 30% too narrow, by our tests."], "structure": {"cell": {"a": 6.882, "c": 7.242}, "sites": [["Pd", "3e", 0.5, 0, 0], ["P", "2d", "1/3", "2/3", 0.3333], ["S", "2d", "1/3", "2/3", 0.5972], ["S", "6i", 0.1794, 0.8206, 0.1872]], "relaxed_in": "r²SCAN+rVV10", "starting_structure": "a measured one from the Crystallography Open Database"}, "values": {"host_band_gap_eV": 2.6, "stable_charges": [1, 0, -1, -2], "transition_levels": [{"charges": "+1/0", "above_valence_band_eV": 0.09, "below_conduction_band_eV": 2.5}, {"charges": "0/-1", "above_valence_band_eV": 1.19, "below_conduction_band_eV": 1.41}, {"charges": "-1/-2", "above_valence_band_eV": 1.64, "below_conduction_band_eV": 0.96}]}, "ground_state": {"method": "r²SCAN+rVV10", "program": "our DFT code", "energy_above_hull_meV_per_atom": 0, "magnetic_order": "none"}, "notes_on_the_results": {"notes": ["VASP then ran HSE06 on five of the defect's structures and on the perfect cell, with the atoms held. Those are the states that were stable in r²SCAN or might become so, and the hybrid hasn't tested any other charge. The valence-band top is the perfect cell's highest level, moved by r²SCAN's step from its k-point to the true top, and the gap of 2.6 eV is HSE06's by our DFT code.", "A hybrid can put a charge's structures and spins in another order than r²SCAN+rVV10 does, and tends to favour bonds between anions. So any other one that r²SCAN+rVV10 had relaxed was to be repeated too, if by r²SCAN+rVV10's differences of energy it would come within 0.2 eV of being stable in HSE06, or within 0.8 eV where it has more such bonds than r²SCAN+rVV10's choice. That added three runs, at a charge of 0. For the charge of 0, a state with one more such bond lies 0.42 eV below the first one that HSE06 ran, and takes its place. r²SCAN+rVV10 had put it 0.06 eV above its own choice.", "As the Fermi level rises through the gap, the defect's charge goes from +1 to 0, then −1, then −2. (+1/0) lies 0.09 eV above the valence-band top and 2.50 eV below the conduction-band bottom. (0/−1) lies 1.19 eV above the valence-band top and 1.41 eV below the conduction-band bottom. (−1/−2) lies 1.64 eV above the valence-band top and 0.96 eV below the conduction-band bottom.", "At a charge of −2, its 4 nearest S (at first 2.35 Å away) move about 0.2 Å outwards. At a charge of −1, with one unpaired electron and 83% of the atoms' spin on six S, its 4 nearest S (at first 2.35 Å away) move about 0.1 Å outwards. At a charge of 0, its 4 nearest S (at first 2.35 Å away) move by up to 0.2 Å outwards and 0.4 Å inwards, and two S have formed a bond of 2.17 Å. At a charge of +1, with one unpaired electron and 57% of the atoms' spin on two S, its 4 nearest S (at first 2.35 Å away) move by up to 0.1 Å outwards and 0.4 Å inwards, and two S have formed a bond of 2.15 Å.", "The level (+1/0) lies so near the valence-band top that the charge +1 may not be stable. In such a compound of Pd, HSE06's gap may be too wide as well as too narrow, and the levels' depths err with it."]}, "run_times": {"this_property": ["Our DFT code, r²SCAN single point, 2 runs (13 atoms): 10 s (48 k-points) and 12 s (144 k-points) on 4 vCPUs (AMD EPYC).", "Our DFT code, r²SCAN single point with band energies, 3 runs (13 atoms): from 9 s (48 k-points, bands at 19 k-points) to 13 s (48 k-points, bands at 40 k-points) on 4 vCPUs (AMD EPYC), summing to 33 s.", "Our DFT code, HSE06 single point (13 atoms, 48 k-points): 34 s on 16 vCPUs (AMD EPYC).", "Our DFT code, r²SCAN DFPT Γ-point phonons, permittivity and Born charges with their ground state (13 atoms, 4×4×4 k-mesh, further k-points of its own for the field's response): 40 s on 16 vCPUs (AMD EPYC).", "pydefect, finite-size charge corrections, 28 runs: 2 to 4 s each on 4 vCPUs, summing to 72 s.", "Its runs, timed or not, include those on the perfect crystal, and the semilocal search for the defect's structures."]}}